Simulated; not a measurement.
{"formula": "Ti6Pd5Zn", "space_group": "Cmmm", "property": "relaxed structure and formation energy", "method": {"name": "r²SCAN", "program": "dft", "known_error": "On alloys and other crystals with few anions or none in our tests, it missed measured formation enthalpies by 0.05 eV per atom and volumes by 1.5% on average. Its competing phases and elements may have used any of our builds. Put on one zero, their energies agreed within 0.13 meV per atom in nine of ten, but about one magnetic run in fifty ended in another state."}, "notes": ["A learned potential took the relaxation's first steps, and DFT finished it. No distortion of lower symmetry was looked for, except any that an order of spins or orbitals brings, so the crystal may be unstable against one.", "The hull is built from a list of measured and predicted phases of these elements, in the same method. Most of those were relaxed by a learned potential and then loosely by DFT, which in a few left the potential's cell as it was.", "In our tests the cohesive energies of 22 transition metals missed by 0.4 eV per atom on average, and a compound carries its elements' errors in proportion.", "The states at the Fermi level are averaged over about 0.1 eV.", "A label such as Ti1 counts that element's sites, in the structure's order.", "The formation energy is relative to ω-Ti (lower in r²SCAN than its usual form), fcc Pd (ferromagnetic in r²SCAN, unlike the real metal; the moments lower that metal by about 10 meV per Pd atom) and hcp Zn.", "Our list of phases has no other structure of this formula, so none was compared.", "r²SCAN can give a metal moments that are too large, or that the real one lacks, and can choose the wrong order."], "structure": {"cell": {"a": 3.983, "b": 11.973, "c": 7.764}, "sites": [["Ti", "4k", 0, 0, 0.2485], ["Ti", "8n", 0, 0.3331, 0.2494], ["Pd", "2b", 0.5, 0, 0], ["Pd", "4i", 0, 0.1669, 0], ["Pd", "4j", 0, 0.164, 0.5], ["Zn", "2c", 0.5, 0, 0.5]], "relaxed_in": "r²SCAN", "before_relaxation": {"source": "a calculated one from the Alexandria database", "space_group": "Cmmm", "cell": {"a": 3.986, "b": 11.943, "c": 7.841}, "sites": [["Ti", "4k", 0, 0, 0.2479], ["Ti", "8n", 0, 0.3327, 0.2491], ["Pd", "2b", 0.5, 0, 0], ["Pd", "4i", 0, 0.1669, 0], ["Pd", "4j", 0, 0.1633, 0.5], ["Zn", "2c", 0.5, 0, 0.5]]}}, "values": {"formation_energy_eV_per_atom": -0.488, "energy_above_hull_meV_per_atom": 47, "cohesive_energy_eV_per_atom": 4.66, "band_gap_eV": 0.0, "states_at_fermi_level_per_eV_per_atom": 0.84, "unenhanced_sommerfeld_coefficient_mJ_per_K2_per_mol_of_atoms": 1.97, "density_g_per_cm3": 7.93, "volume_Å3_per_atom": 15.43, "magnetic_order": "antiferromagnetic", "kind_of_order_is_decided_in_this_method": true, "net_moment_μB_per_formula_unit": 0.0, "dimensions_of_bonding": 3, "is_polar": false, "nearest_neighbours_Å": {"Ti–Pd": 2.77, "Ti–Zn": 2.79}, "neighbours": {"Ti1": "6 Pd (4 at 2.77 and 2 at 2.78 Å), 2 Zn at 2.79 Å and 4 Ti at 2.82 Å [cuboctahedron]", "Ti2": "7 Pd (6 at 2.78 and 1 at 2.81 Å), 1 Zn at 2.79 Å and 4 Ti at 2.82 Å [cuboctahedron]", "Pd1": "8 Ti (4 at 2.77 and 4 at 2.78 Å) and 4 Pd at 2.82 Å [cuboctahedron]", "Pd2": "8 Ti at 2.78 Å and 4 Pd at 2.82 Å [cuboctahedron]", "Pd3": "8 Ti (2 at 2.77, 4 at 2.78 and 2 at 2.81 Å), 2 Zn at 2.80 Å and 2 Pd at 2.87 Å [cuboctahedron]", "Zn": "8 Ti at 2.79 Å and 4 Pd at 2.80 Å [cuboctahedron]"}, "shortest_distances_of_other_pairs_Å": {"Zn–Zn": 3.98}, "lowest_mixture_of_other_formulas": [{"formula": "Ti2Pd", "space_group": "I4/mmm", "share_of_atoms": 0.5, "formation_energy_eV_per_atom": -0.453, "structure_is_from": "the Materials Project"}, {"formula": "Ti2Pd3Zn", "space_group": "P4mm", "share_of_atoms": 0.5, "formation_energy_eV_per_atom": -0.617, "structure_is_by_analogy": true}], "energy_above_that_mixture_meV_per_atom": 47}, "run_times": {"relaxation_and_ground_state": ["The learned potential PET-MAD, first guess at the structure, which DFT may not use (12 atoms): 10 s on 4 vCPUs (AMD EPYC).", "r²SCAN single point, 10 runs (12 atoms): from 17 s (162 k-points, light settings) to 71 s (162 k-points, spin-polarised, light settings) on 4 vCPUs (Intel Xeon), summing to 7.2 min.", "r²SCAN single point, 30 runs (spin-polarised): from 11 s (12 atoms, 240 k-points, light settings) to 4.0 min (24 atoms, 150 k-points, light settings) on 16 vCPUs, summing to 27 min.", "r²SCAN relaxation, 2 runs (12 atoms, spin-polarised): 21 s (216 k-points, 6 steps) and 96 s (540 k-points, 5 steps) on 16 vCPUs (Intel Xeon).", "r²SCAN single point with band energies (12 atoms, 540 k-points, bands at 204 k-points, spin-polarised): 98 s on 16 vCPUs (Intel Xeon).", "Together these used 8.7 vCPU-hours."]}}